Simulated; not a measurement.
{"formula": "BaMg2Ir", "space_group": "Cmcm", "property": "Mössbauer parameters", "of": {"nucleus": "193Ir"}, "method": {"name": "r²SCAN", "program": "dft", "known_error": "These runs use's own PAW data, which differ from the ground state's."}, "notes": ["Spin–orbit coupling is left out, which can move the gradients at and beside Ir. In our tests it moved some heavy elements' by next to nothing, and Bi's in Bi₂Se₃ by over half."], "values": {"sites": {"Ir": {"isomer_shift_mm_per_s": 1.49, "quadrupole_splitting_mm_per_s": 2.22, "Vzz_1e21_V_per_m2": 13.9, "asymmetry": 0.46, "Vzz_axis": "along b"}}}, "structure": {"cell": {"a": 4.414, "b": 11.643, "c": 8.114}, "sites": [["Ba", "4c", 0, 0.0471, 0.25], ["Mg", "8f", 0, 0.3186, 0.0656], ["Ir", "4c", 0, 0.7715, 0.25]], "relaxed_in": "r²SCAN", "starting_structure": "a calculated one, made by putting other elements into a structure from the Materials Project or the Crystallography Open Database and relaxing it with the learned potential PET-OMat"}, "ground_state": {"method": "r²SCAN", "program": "dft", "energy_above_hull_meV_per_atom": 18, "magnetic_order": "none"}, "notes_on_the_results": {"notes": ["The parameters are for atoms at rest. Velocities are for the γ ray of 73 keV. The splitting has the sign of eQVzz, for the ground level's tabulated quadrupole moment Q of +751 mb (Stone, IAEA, INDC(NDS)-0833, 2021).", "By Löwdin's projections in the DFT code, Ir's d orbitals hold 8.68 electrons, and dxy + dx²−y² − (dxz + dyz)/2 − dz² is +0.04, with z along the axis of Vzz. These counts move charge from anions to cations, so they compare only between sites with like neighbours, and to about 0.03 electron. A positive imbalance makes Vzz more positive, but uneven p orbitals, which aren't counted, often outweigh it.", "The isomer shift is against Ir metal, from the density at the nucleus by a straight line that is fitted to the measured shifts of 7 sites. So few sites make the known error itself unsure, and five of them are complex ions, which we calculated in salts of our own choice."]}, "run_times": {"this_property": ["r²SCAN single point with electric field gradients (8 atoms, 1,920 k-points): 75 s on 4 vCPUs (Intel Xeon).", "r²SCAN single point with electric field gradients on a coarser k-mesh as a check (8 atoms, 864 k-points): 58 s on 4 vCPUs (Intel Xeon).", "r²SCAN single point (8 atoms, 480 k-points): 31 s on 4 vCPUs (AMD EPYC).", "Together these used 11 vCPU-minutes."]}}